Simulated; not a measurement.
{"formula": "Cs3Sm2TbS6", "space_group": "C2/m", "property": "band gap", "method": {"name": "HSE06, without phonons or spin–orbit coupling", "program": "our DFT code", "known_error": "In our tests on six semiconductors with 4f electrons in the core, HSE06's gap was narrower than the measured one, mostly an edge of absorption, by 0.35 eV on average and by up to 0.6."}, "notes": ["HSE06's band edges were sought on its k-mesh, at points where the ground state's bands lie at or near their edges, and where its own levels pointed to a narrower gap. So a place that symmetry doesn't fix is usually taken from those bands, and is only rough.", "Real 4f levels can lie within the gap, and absorb light below it.", "Coordinates of k are in the reciprocal axes of the conventional cell.", "The remaining notes are on the crystal's structure and ground state.", "Sm and Tb are calculated as trivalent, with their 4f electrons held in the core, so those moments and levels are left out. Their PAW files are pslibrary's, regenerated with an added f projector that was set by agreement with VASP.", "Sm's empty 4f level may really lie below the conduction band, and narrow the gap."], "values": {"band_gap_eV": 2.99, "gap_type": "indirect", "valence_top_at": "Γ", "conduction_bottom_at": "zone-boundary point k = (0.5, 0.5, −0.5)", "least_direct_gap_eV": 3.3, "least_direct_gap_at": "near k = (0.5, 0.39, −0.5)"}, "structure": {"cell": {"a": 7.139, "b": 12.366, "c": 8.384, "beta": 106.49}, "sites": [["Cs", "2a", 0, 0, 0], ["Cs", "4g", 0, 0.3326, 0], ["Sm", "4h", 0, 0.1666, 0.5], ["Tb", "2d", 0, 0.5, 0.5], ["S", "4i", 0.2328, 0, 0.6857], ["S", "8j", 0.2263, 0.3355, 0.6853]], "relaxed_in": "r²SCAN+rVV10", "starting_structure": "a calculated one from the Alexandria database"}, "ground_state": {"method": "r²SCAN+rVV10", "program": "our DFT code", "energy_above_hull_meV_per_atom": 4, "band_gap_eV": 2.39, "magnetic_order_without_4f_moments": "none"}, "run_times": {"this_property": ["Our DFT code, HSE06 single point with band energies (12 atoms, 30 k-points, bands at 7 k-points): 4.0 min on 16 vCPUs (Intel Xeon)."]}}